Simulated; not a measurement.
{"formula": "BaPtTeO6", "space_group": "P312", "property": "spin–orbit splittings at the band edges", "method": {"name": "r²SCAN with spin–orbit coupling", "program": "dft", "known_error": "In our tests on 11 semiconductors with no atom heavier than tellurium, r²SCAN's split-off energies were typically 5% under the measured ones (in Carrier and Wei, arXiv:cond-mat/0403409), while its gaps are usually too narrow, and its spin splittings have had only one test against measurement (Sakano et al., arXiv:1205.3005)."}, "notes": ["The bands, and so the gap, were made self-consistent with spin–orbit coupling, with no atom moved.", "Coordinates of k are in the reciprocal axes of the conventional cell.", "The remaining notes are on the crystal's structure and ground state.", "In our tests on compounds of Rh, Ir, Pd, Pt or Au with oxygen or a halogen, the gap in r²SCAN was typically 30 to 50% narrower than HSE06's, which may itself be too wide.", "With spin–orbit coupling a gap in r²SCAN is usually too narrow, so it needn't be nearer the real one than the gap without."], "values": {"r²SCAN_gap_without_the_coupling_eV": 2.62, "r²SCAN_gap_with_the_coupling_eV": 2.47, "valence_top_at": "near k = (0.33, 0.33, 0.04)", "conduction_bottom_at": "near k = (0.33, 0.33, 0.04)", "valence_spin_splitting_meV": 180, "conduction_spin_splitting_meV": 110}, "structure": {"cell": {"a": 5.255, "c": 5.831}, "sites": [["Ba", "1a", 0, 0, 0], ["Pt", "1d", "1/3", "2/3", 0.5], ["Te", "1f", "2/3", "1/3", 0.5], ["O", "6l", 0.3773, 0.01, 0.6865]], "relaxed_in": "r²SCAN", "starting_structure": "a calculated one, made by putting other elements into a structure from the Materials Project or the Crystallography Open Database and relaxing it with the learned potential PET-OMat"}, "ground_state": {"method": "r²SCAN", "program": "dft", "energy_above_hull_meV_per_atom": 0, "magnetic_order": "none"}, "notes_on_the_results": {"notes": ["Without the coupling, neither edge is a threefold level that lies clear of the other bands, so no split-off energy is given.", "Spins at the valence edge: the band's two branches lie 183 meV apart, with their spins along [0 0 1]. The edge is a valley away from the k-points at which time reversal makes them meet, so it has no linear coefficient. Of such points the band comes nearest to the edge at M, 71 meV lower, near which its branches part by 2αk, with α of 0.26 eV Å roughly along [0 1 0], 0.06 along [2 1 0], and next to nothing at right angles to both.", "Spins at the conduction edge: the band's two branches lie 109 meV apart, with their spins along [0 0 1]. The edge is a valley away from the k-points at which time reversal makes them meet, so it has no linear coefficient. Of such points the band comes nearest to the edge at L, 259 meV higher, near which its branches part by 2αk, with α of 0.34 eV Å roughly along [0 3 −1] and next to nothing across it."]}, "run_times": {"this_property": ["r²SCAN+SOC single point with band energies (9 atoms, 81 k-points, with a search for the band edges over many further k-points): 19 s on 16 vCPUs (AMD EPYC)."]}}